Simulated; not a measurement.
{"property": "capture of carriers at a defect's level", "host": "wurtzite GaN", "formula": "GaN", "space_group": "P6_3mc", "defect": "Cd on a site of Ga next to P on a site of N", "symbol": "Cd_Ga–P_N", "level": "(+3/+2)", "method": "Every value is calculated by DFT, and not measured, in our plane-wave PAW DFT code. Each is under its method's name: the screened hybrid HSE06; DD-r²SCAN, which is r²SCAN with a share of 1/ε∞ = 0.184 of unscreened exact exchange; the middle-range hybrid HISS; or plain r²SCAN, whose gap is too narrow. The cell has 156 sites, on r²SCAN's lattice, with one mean-value k-point and smooth cutoffs centred on 480 eV (HSE06 and HISS) and 510 eV (DD-r²SCAN and r²SCAN). Each charge's start came from a search of many sites, shapes and spins in r²SCAN and HSE06, on an earlier build. HSE06 relaxed those starts. To find two states that a downhill path joins, one charge's structure is then given the other charge and relaxed. Each method relaxed both states at those spins, and followed each along the line through the minima, with closed shells kept unpolarised. Lower electronic states were searched for at both minima's structures, and not at the other points. The points take a looser SCF tolerance than the default, which moved a test's energy by under 0.2 meV. Where the carrier leaves its orbital on the defect, the difference of the two curves is extended as a straight line. Levels have Kumagai and Oba's correction (Phys. Rev. B 89, 195205), and count from that method's own band edges. The ions beyond the cell are added, as a second vibration that a point charge displaces, to the relaxation energies, Huang–Rhys factors, light, barriers and cross-sections. Cross-sections follow Alkauskas, Yan and Van de Walle (Phys. Rev. B 90, 075202), on each method's anharmonic curves. All take HSE06's electron–phonon coupling with the bands within 26 meV of the edge, uncorrected for the cell's charge, and a point charge's Sommerfeld factor at HSE06's harmonic mean mass. That analysis is by our own code. There is no spin–orbit coupling, dispersion term, vibrational entropy or narrowing of the gap by vibrations.", "lab_check": {"result": "This kind missed most of the marks that were set before it was compared with measurements. Only its levels passed. The figures are HSE06's, mostly for Si, Ge and GaN, and no gate oxide or silicon nitride was checked.", "levels": "Passed in HSE06 and DD-r²SCAN, and missed in the other two. 55 of 57 were found, and missed by 0.13 eV on average (10% of the gap), and by up to 0.67. DD-r²SCAN's missed by 0.13, HISS's by 0.18 and r²SCAN's by 0.28. Differences within a host missed by 0.14 eV, which is 90% of their mean size, though those over 0.2 eV had the right sign in 93% of pairs. The only three in oxides (Ga₂O₃ and ZnO) were all about 0.4 eV too shallow (34 to 71% of their depth). HSE06's gaps of GaN and AlN are 8% too narrow, and the other hybrids' 5 to 16% too wide. Oxides' gaps may be further off.", "relaxation_energies": "Missed. 20 were too large by 0.17 eV on average (53% of the measured mean), as an offset and not a factor, and the other hybrids' were larger still. In GaN about 0.07 eV of that comes from how the measured ones are defined. Changes within a host were good to 28%, and those over 0.1 eV had the right sign in 96% of pairs. Ten phonon energies were 37% too low, largely as they leave out the ions beyond the cell.", "light": "Missed. All 16 energies were too low, by 0.45 eV on average (17%; DD-r²SCAN's missed by 12% and HISS's by 11%) and by up to 1.3 in ZnO, though changes over 0.2 eV within a host all had the right sign. Ten widths in GaN were within 11% on average, but their order was unreliable.", "cross_sections": "Missed badly. 30 of 44 got a value. The 16 that release under three times their relaxation energy were off by a median factor of 10, and by up to 10⁵. The other 14 were off by a median factor of about 6,000, and by up to 10¹⁰ or more, nearly all too low, as were all 7 at attractive centres.", "barriers": "Missed. The cross-sections' own had a value for only 11, which missed by 0.02 eV on average, or as much as their size. Of the 16 classical barriers on the curves, 8 were under 0.1 eV, and the rest were 0.12 to 2.3 eV. So a high barrier or a small cross-section here doesn't show that the real capture is slow."}, "known_error": "A random sample, of 69 levels of 25 defects, was repeated in HSE06 in a cell about twice as large, at one k-point. In gaps over 2 eV the levels moved by 0.3% of the gap on average, the relaxation energies by 1.5% of their mean and the barriers by 5% of theirs. In narrower gaps those were 1.3%, 7% and 27%, the last mostly in a few cases. Cross-sections typically moved under twofold, but at worst by over 10⁵ (in Ge). By the later, fuller set of those repeats, about one in nine distances between the minima, and one in seven Huang–Rhys factors, moved by 10% or more. Searching 26 crossings in all coordinates changed their barriers by about 20% of their mean, and lowered 5 by over 0.1 eV. In a small cell, VASP's HSE06 repeated 172 sums of the two relaxation energies to 0.3% of their mean in the wider gaps, and to 0.5% in the narrower. In one more it ended in another electronic state, and was 55% higher. A barrier that rests on an extended curve is rough. Searching 61 defects again, with three times the random moves, found a lower state at 7 of their 183 stable charges (4%).", "definitions": "Q is the mass-weighted distance along the straight line from the higher charge's minimum (x = 0) to the lower's (x = 1). A charge's relaxation energy is its energy at the other's structure above its own minimum. Its phonon energy is from the cell's curvature along Q about that minimum, and its Huang–Rhys factor counts the phonons in its relaxation. A barrier on the curves is the least classical energy at which the two states meet, with the carrier at its band's edge. Tunnelling or a crossing off the line can make a real activation energy far lower, and a repulsive centre's field adds to it. Marcus's is (released − λ)²/4λ, for the mean relaxation energy λ, where the two are within twofold. A capture is inverted if it releases more than the final charge's relaxation energy. Light's energies are vertical ones, between the level and that band's edge. They're given where they lie in the gap and both charges keep the carrier on the defect, and don't show that it glows. A width is at half height, for a Gaussian. It takes one vibration along the line for all those in the cell, and so is narrower than they would give wherever soft and stiff ones both take part. A cross-section is for direct capture by many phonons alone, into one final structure, and is the coefficient over √(3kT/m), with the density-of-states mass. It leaves out capture through excited or hydrogen-like states, other vibrations, Auger capture and light, so a real one can be far larger. The carrier is taken to be in its band, though many oxides trap holes by themselves. A host's atom between the sites, with an empty site beside it, has sometimes just swung aside by about 1 Å, with its bonds whole. A small v is a vacancy.", "notes_with_values_in_HSE06_unless_they_name_another_method": ["Some of these results are doubtful; see the notes after them."], "band_gap_eV": {"HSE06": 3.21, "DD-r²SCAN": 3.69, "HISS": 4.06, "r²SCAN": 2.36}, "level_above_valence_band_eV": {"HSE06": 0.29, "DD-r²SCAN": 0.47, "HISS": 0.68, "r²SCAN": -0.45}, "distance_between_the_minima_u½Å": {"HSE06": 6.9, "DD-r²SCAN": 6.87, "HISS": 6.91, "r²SCAN": 6.86}, "longest_move_of_an_atom_Å": {"HSE06": 0.76, "DD-r²SCAN": 0.76, "HISS": 0.78, "r²SCAN": 0.75}, "part_of_each_relaxation_energy_from_ions_beyond_the_cell_eV": 0.14, "states": [{"charge": 3, "net_spin_μB": 0, "structure_in_HSE06": "One N lies between the sites, with 1 P at 1.77 Å and 3 Ga at 1.93 to 2.05 Å. One Cd lies on a 4-fold site of Ga, with 3 N at 2.16 to 2.17 Å and 1 P at 2.72 Å. One P lies 0.95 Å from a 4-fold site of N, with 2 N at 1.77 to 1.80 Å, 3 Ga at 2.23 to 2.53 Å and 1 Cd at 2.72 Å. A 4-fold site of N is empty, 1.00 Å from the N, 4.78 Å from the Cd and 2.75 Å from the P. Of the host's other atoms, these have drawn apart: Ga–N from 1.95 to 3.00 Å.", "relaxation_is_a_rough_one_from_an_extended_curve_in": "r²SCAN", "relaxation_energy_eV": {"HSE06": 1.04, "DD-r²SCAN": 0.99, "HISS": 1.41, "r²SCAN": 0.52}, "phonon_energy_meV": {"HSE06": 44, "DD-r²SCAN": 44, "HISS": 47, "r²SCAN": 42}, "Huang_Rhys_factor": {"HSE06": 22.0, "DD-r²SCAN": 21.0, "HISS": 29.0, "r²SCAN": 11.0}}, {"charge": 2, "net_spin_μB": 1, "structure_in_HSE06": "One Cd lies on a 4-fold site of Ga, with 3 N at 2.14 Å and 1 P at 2.75 Å. One P lies 0.81 Å from a 4-fold site of N, with 1 N at 1.75 Å and 3 Ga at 2.26 to 2.31 Å. Those two atoms are 2.75 Å apart. Of the host's other atoms, these have drawn apart: Ga–N from 1.95 to 3.04 Å.", "relaxation_energy_eV": {"HSE06": 2.21, "DD-r²SCAN": 2.37, "HISS": 2.41, "r²SCAN": 2.3}, "phonon_energy_meV": {"HSE06": 37, "DD-r²SCAN": 37, "HISS": 39, "r²SCAN": 36}, "Huang_Rhys_factor": {"HSE06": 58.0, "DD-r²SCAN": 61.0, "HISS": 59.0, "r²SCAN": 62.0}}], "electron_capture": {"reaction": "Cd_Ga–P_N(+3) + e⁻ → Cd_Ga–P_N(+2)", "centre": "attractive", "energy_released_eV": {"HSE06": 2.92, "DD-r²SCAN": 3.22, "HISS": 3.38, "r²SCAN": 2.81}, "barrier_rests_on_an_extended_curve_in": "DD-r²SCAN and r²SCAN", "barrier_on_the_curves_eV": {"DD-r²SCAN": "0.2 to 0.8, by where the extension begins", "HISS": "not found, as the level stops moving", "r²SCAN": "0.0 to 0.3, by where the extension begins"}, "Marcus's_barrier_eV": {"HISS": 0.29}, "emitted_light_eV": {"HSE06": 0.71, "DD-r²SCAN": 0.85, "HISS": 0.98, "r²SCAN": 0.51}, "its_width_at_0_K_eV": {"HSE06": 0.3, "HISS": 0.3}, "no_cross_section": "No usable electron–phonon coupling was obtained."}, "hole_capture": {"reaction": "Cd_Ga–P_N(+2) + h⁺ → Cd_Ga–P_N(+3)", "centre": "repulsive", "energy_released_eV": {"HSE06": 0.29, "DD-r²SCAN": 0.47, "HISS": 0.68, "r²SCAN": -0.45}, "Marcus's_barrier_eV": {"HISS": 0.2}, "absorbed_light_that_frees_the_carrier_eV": {"HSE06": 2.51, "DD-r²SCAN": 2.84, "HISS": 3.08, "r²SCAN": 1.85}, "doubts_on_the_cross_section": "A point charge overstates the repulsion of so heavy or weakly screened a carrier.", "direct_multiphonon_cross_section_at_300_K_cm²": {"HSE06": "under 1e-24", "DD-r²SCAN": 4.7e-24, "HISS": "under 1e-24", "r²SCAN": "under 1e-24"}, "in_HSE06": {"coupling_eV_per_u½Å": 0.0087, "coupling_taken_at": "Cd_Ga–P_N(+3)", "Sommerfeld_factor_at_300_K": 7.2e-05}}, "agreement_between_methods": {"the_level_lies": {"in the gap's lower half": "HSE06, DD-r²SCAN and HISS", "outside the gap": "r²SCAN"}, "the_electron's_capture_is": {"inverted": "HSE06, DD-r²SCAN, HISS and r²SCAN"}, "the_hole's_capture_is": {"not inverted": "HSE06, DD-r²SCAN, HISS and r²SCAN"}, "range_of_λ_among_the_hybrids_as_percent_of_its_mean": 16}, "atoms_in_HSE06": {"orbital_that_takes_the_carrier": "By Löwdin's projections at x = 0.43 and one k-point, which can make like atoms differ, it has 31% on P1 (mostly p), 22% on N2 (mostly p) and 12% on Ga1 (mostly p), and 5% on the half of the atoms that is furthest from the defect.", "bonds_and_near_distances_that_change_most_Å_from_+3_to_+2": ["N2–P1 1.797 → 2.987", "Ga8–N2 2.999 → 1.971", "Ga1–P1 2.533 → 2.314", "Ga7–N2 2.107 → 1.953", "Ga9–N6 2.066 → 1.964", "Ga6–P1 2.361 → 2.288"], "columns": "atom | place at x = 0, in Å from the defect's middle | move to x = 1, in Å | moments at x = 0 and 1, in μB | Bader charges likewise", "nearest_atoms": ["Cd1 | -2.62 0.88 0.61 | -0.10 0.07 0.07 | 0.00 0.03 | 0.97 0.98", "P1 | -0.58 -0.57 -0.47 | 0.18 0.29 0.29 | 0.00 0.36 | 0.81 0.13", "N1 | 1.15 -0.32 -0.20 | 0.19 0.14 0.10 | 0.00 0.09 | -1.78 -1.76", "N2 | -0.99 -1.54 -1.93 | -0.14 -0.32 -0.68 | 0.00 0.09 | -1.76 -1.64", "Ga1 | 0.63 1.22 0.85 | 0.10 0.14 0.14 | 0.00 0.09 | 1.59 1.54", "Ga2 | 1.95 -0.01 -2.04 | 0.02 0.02 -0.01 | 0.00 0.01 | 1.71 1.69", "Ga3 | 1.94 -1.97 0.73 | 0.02 0.02 -0.01 | 0.00 0.01 | 1.69 1.69", "N3 | -4.42 -0.10 -0.03 | -0.01 0.00 -0.01 | 0.00 0.00 | -1.63 -1.62", "N4 | -2.68 2.94 -0.04 | 0.01 0.02 -0.01 | 0.00 0.03 | -1.64 -1.62", "N5 | -2.68 0.90 2.78 | 0.00 0.01 0.04 | 0.00 0.03 | -1.62 -1.62", "Ga4 | -1.15 -2.25 0.90 | 0.00 0.08 -0.06 | 0.00 0.02 | 1.54 1.54", "Ga5 | 3.97 1.13 0.82 | -0.03 -0.02 -0.02 | 0.00 0.00 | 1.59 1.60", "Ga6 | -1.18 0.28 -2.59 | 0.04 -0.21 0.27 | 0.00 0.02 | 1.60 1.56", "Ga7 | -2.73 -2.71 -1.78 | 0.00 -0.03 -0.14 | 0.00 0.00 | 1.69 1.70", "Ga8 | -1.11 -1.81 -4.91 | -0.01 -0.04 0.33 | 0.00 0.01 | 1.63 1.69", "N6 | -1.15 0.07 -5.08 | 0.01 -0.05 -0.07 | 0.00 0.00 | -1.70 -1.70", "Ga9 | -1.14 0.05 -7.14 | 0.01 -0.05 0.03 | 0.00 0.00 | 1.68 1.69"]}, "curves_in_HSE06": {"columns": "x | Q in u½Å | the cell's energy in eV above its own minimum, of Cd_Ga–P_N(+3) | of Cd_Ga–P_N(+2). Brackets mark a point that the curve leaves out, as one charge's electrons are changing their state there or before it, and a dash one that wasn't obtained.", "points": ["-0.35 | -2.39 | 2.682 | 5.047", "-0.28 | -1.93 | 1.458 | 3.792", "-0.20 | -1.40 | 0.619 | 2.908", "-0.16 | -1.14 | 0.366 | 2.629", "0.00 | 0.00 | 0.000 | 2.070", "0.14 | 0.99 | 0.127 | 1.816", "0.29 | 1.97 | 0.363 | 1.491", "0.43 | 2.96 | 0.584 | 1.110", "0.57 | 3.94 | 0.740 | 0.727", "0.71 | 4.93 | 0.817 | 0.382", "0.86 | 5.92 | 0.841 | 0.115", "1.00 | 6.90 | 0.895 | 0.000", "1.17 | 8.05 | 1.236 | 0.248", "1.25 | 8.62 | (1.651) | 0.641", "1.35 | 9.29 | (2.479) | 1.455", "1.43 | 9.89 | (3.694) | 2.665"]}, "host_crystal": {"primitive_cell_Å": ["3.1839 0.0000 0.0000", "-1.5920 2.7574 0.0000", "0.0000 0.0000 5.1846"], "supercell_matrix": [[3, -1, 1], [-2, -3, 2], [1, -2, -2]], "nearest_image_Å": 12.6, "means_over_directions_in_r²SCAN": {"optical_permittivity": 5.43, "static_permittivity": 9.95, "mean_longitudinal_optical_phonon_meV": 91}, "masses_of_one_band_and_valley_in_HSE06": {"electron": {"density_of_states": 0.2, "harmonic_mean": 0.2}, "hole": {"density_of_states": 1.4, "harmonic_mean": 0.51}}}, "notes_on_the_results": {"notes_with_values_in_HSE06_unless_they_name_another_method": ["This Cd_Ga–P_N(+3) lies 0.64 eV above the lowest that was found at that charge, and so is metastable. The level between the two charges' lowest states is at 0.94 eV from the valence band's edge.", "Cd_Ga–P_N(+3) is never the lowest charge (a negative U), by at least 0.25 eV: +4 and 0 are equal at 0.53 eV from the valence band's edge.", "The search for starts, in HSE06 or r²SCAN, met a state well under its own lowest Cd_Ga–P_N(+3), at this charge or another, in which the host had rearranged further or another defect had formed. That state wasn't taken as a start.", "At the other charge's structure Cd_Ga–P_N(+3) has a lower electronic state than the one whose values are given: by 0.12 eV in HSE06 (net spin 2 μB), 0.16 eV in DD-r²SCAN (net spin 2 μB) and 0.18 eV in HISS (net spin 2 μB).", "Cd_Ga–P_N(+2) is never the lowest charge (a negative U), by at least 0.65 eV: +4 and 0 are equal at 0.53 eV from the valence band's edge.", "The search for starts, in HSE06 or r²SCAN, met a state well under its own lowest Cd_Ga–P_N(+2), at this charge or another, in which the host had rearranged further or another defect had formed. That state wasn't taken as a start.", "In HSE06, DD-r²SCAN, HISS and r²SCAN the charge correction of Cd_Ga–P_N(+3) is large or fits poorly, so the level is less sure.", "In HSE06 the carrier moves to other atoms on the way to the conduction band, and the curves follow it. Its first orbital might give a lower barrier.", "In HSE06, DD-r²SCAN and HISS an atom moves by over 0.6 Å, so one straight vibration describes the change only roughly.", "In DD-r²SCAN and r²SCAN the range of the electron's barrier includes an extension from a point at which two orbitals seem to mix, which tends to be too high.", "In DD-r²SCAN and r²SCAN the carrier changes its orbital on the defect between the minima. The curves keep to one orbital, so barriers beyond that change are less sure.", "In HISS the level stops moving along the line before it reaches the conduction band. An excited state, which an extended curve may follow, or other motions could still take it there, so this doesn't show that electrons are captured slowly.", "In HISS the carrier moves to other atoms on the way to the conduction band, and the curves follow it. Its first orbital might still reach the band.", "In r²SCAN the level lies outside the gap, so one of the two charges would give up its carrier to a band.", "In r²SCAN a curve has a hump between the minima, so the straight line is a poor path, and its barriers, phonon energies and cross-sections may be far off."]}, "run_times": ["HSE06 relaxation and search for lower electronic states in our DFT code, 4 runs (156 atoms): 26 to 31 s each on one H100.", "HSE06 in our DFT code: both charges' relaxations, the points of both curves, and the searches for lower electronic states (156 atoms): 309 s on one H100.", "HSE06 relaxation of the perfect supercell, and band edges in the primitive cell, in our DFT code (156 atoms): 19 s on one H200.", "HSE06 electron–phonon couplings with the band edges in our DFT code (156 atoms): 57 s on one H100.", "DD-r²SCAN in our DFT code: both charges' relaxations, the points of both curves, and the searches for lower electronic states (156 atoms): 351 s on one H100.", "DD-r²SCAN relaxation of the perfect supercell, and band edges in the primitive cell, in our DFT code (156 atoms): 17 s on one H200.", "HISS in our DFT code: both charges' relaxations, the points of both curves, and the searches for lower electronic states (156 atoms): 453 s on one H100.", "HISS relaxation of the perfect supercell, and band edges in the primitive cell, in our DFT code (156 atoms): 28 s on one H200.", "r²SCAN in our DFT code: both charges' relaxations, the points of both curves, and the searches for lower electronic states (156 atoms): 1,520 s on 32 vCPUs (AMD EPYC 9755).", "r²SCAN relaxation of the perfect supercell, and band edges in the primitive cell, in our DFT code (156 atoms): 12 s on one H200."]}